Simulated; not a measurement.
{"formula": "LaYSe3", "space_group": "Pnma", "property": "lattice thermal conductivity", "of": {"temperature_K": 300}, "method": {"name": "the phonons' Boltzmann equation with three-phonon, four-phonon and isotope scattering, and wave-like tunnelling between branches, on forces from r²SCAN+rVV10", "program": "The DFT code, phono3py 4.13 and FourPhonon 1.3, with our own scripts for the force constants", "known_error": "In our test of r²SCAN near 300 K on 44 crystals that are bonded in three dimensions, it lay typically 13% above single crystals' measured values and 50% above polycrystals', and one in ten was off by a factor of 2."}, "notes": ["The crystal is taken as perfectly ordered, and any mixing of its elements on one kind of site, as in a solid solution, would usually lower the conductivity, and greatly if their masses differ widely.", "The conductivity is a mean over directions, for the perfect lattice as it is at 0 K, whether or not that survives to this temperature.", "The force constants were fitted to the forces in 70 randomly displaced supercells, with Born charges found by perturbation theory with r²SCAN.", "The strongest bonds set the cubic forces' share, which says little of a loosely held atom.", "The carriers' medians are weighted by the heat that each mode carries, and that of the free path needn't be the product of the other two. These medians follow whichever modes still carry the heat, so more scattering can raise them.", "The carriers' speed along a direction is only its part that way, and the figures that name no direction are of the mean.", "Branches are counted from the lowest at each wavevector.", "The phonons' mesh has 315 wavevectors, and a listed mode's share of the heat is that of all its equivalent wavevectors together. The modes nearest Γ also stand for the longer waves that the mesh misses, so their shares, and those of the lowest frequencies, depend on the mesh.", "Tunnelling between branches is in the conductivity, and is left out of the shares of the heat and of the medians.", "An element's sites are numbered in the order in which the structure lists them.", "Wavevectors q are in the reciprocal axes of the conventional cell."], "caution": "The crystal's structure or ground state is in some doubt; see the notes after the results.", "structure": {"cell": {"a": 7.782, "b": 4.198, "c": 16.047}, "sites": [["La", "4c", 0.1396, 0.25, 0.2001], ["Y", "4c", 0.272, 0.25, 0.9567], ["Se", "4c", 0.0099, 0.25, 0.3951], ["Se", "4c", 0.1526, 0.25, 0.7846], ["Se", "4c", 0.3742, 0.25, 0.5602]], "relaxed_in": "r²SCAN+rVV10", "starting_structure": "a calculated one from the Alexandria database"}, "values": {"conductivity_W_per_m_K": 2.3, "conductivity_by_axis_W_per_m_K": {"a": 2.0, "b": 3.3, "c": 1.5}, "isotopically_pure_conductivity_W_per_m_K": 2.3, "conductivity_in_100_nm_grains_W_per_m_K": 1.8, "conductivity_by_axis_within_one_100_nm_grain_W_per_m_K": {"a": 1.6, "b": 2.6, "c": 1.2}, "frequency_below_which_heat_is_carried_in_100_nm_grains_cm-1": {"50%": 63, "90%": 137}, "percent_of_heat_by_the_lowest_three_branches_in_100_nm_grains": 38, "lattice_thermal_diffusivity_mm2_per_s": 1.5, "isochoric_heat_capacity_MJ_per_m3_K": 1.52, "heat_carriers": {"median_free_path_nm": 14, "median_speed_km_per_s": 2.2, "median_lifetime_ps": 6.1, "percent_of_heat_capacity_that_carries_half_the_heat": 1.7}, "heat_carriers_along_the_best_direction": {"median_speed_km_per_s": 1.8, "median_lifetime_ps": 5.9, "percent_of_heat_capacity_that_carries_half_the_heat": 1.3}, "heat_carriers_along_the_worst_direction": {"median_speed_km_per_s": 1.7, "median_lifetime_ps": 8.9, "percent_of_heat_capacity_that_carries_half_the_heat": 0.48}, "frequency_below_which_heat_is_carried_cm-1": {"50%": 53, "90%": 126}, "percent_of_heat_by_frequency_cm-1": {"0 to 20": 9, "20 to 40": 27, "40 to 60": 20, "60 to 80": 16, "80 to 100": 11, "100 to 120": 5, "120 to 140": 4, "140 to 160": 2, "160 to 180": 2, "over 180": 3}, "percent_of_heat_by_branch": {"1": 14, "2": 17, "3": 15, "4": 5, "5": 8, "6": 3, "7 to 60": 37}, "modes_that_carry_the_most_heat": [{"branch": 3, "at": "q = (0, 1/15, 0)", "equivalent_wavevectors": 2, "frequency_cm-1": 25, "speed_km_per_s": 4.7, "lifetime_ps": 60, "percent_of_heat": 4.8}, {"branch": 5, "at": "q = (1/7, 1/15, 1/3)", "equivalent_wavevectors": 8, "frequency_cm-1": 48, "speed_km_per_s": 4.2, "lifetime_ps": 9.9, "percent_of_heat": 2.5}, {"branch": 3, "at": "q = (1/7, 1/15, 0)", "equivalent_wavevectors": 4, "frequency_cm-1": 37, "speed_km_per_s": 4.5, "lifetime_ps": 13, "percent_of_heat": 2.0}, {"branch": 2, "at": "q = (1/7, 1/15, 1/3)", "equivalent_wavevectors": 8, "frequency_cm-1": 26, "speed_km_per_s": 2.4, "lifetime_ps": 21, "percent_of_heat": 1.8}, {"branch": 2, "at": "q = (0, 1/15, 0)", "equivalent_wavevectors": 2, "frequency_cm-1": 15, "speed_km_per_s": 2.9, "lifetime_ps": 56, "percent_of_heat": 1.7}, {"branch": 5, "at": "q = (1/7, 0, 1/3)", "equivalent_wavevectors": 4, "frequency_cm-1": 40, "speed_km_per_s": 4.0, "lifetime_ps": 12, "percent_of_heat": 1.6}, {"branch": 2, "at": "q = (1/7, 0, 0)", "equivalent_wavevectors": 2, "frequency_cm-1": 17, "speed_km_per_s": 2.8, "lifetime_ps": 44, "percent_of_heat": 1.6}, {"branch": 2, "at": "q = (1/7, 0, 1/3)", "equivalent_wavevectors": 4, "frequency_cm-1": 25, "speed_km_per_s": 2.6, "lifetime_ps": 22, "percent_of_heat": 1.3}], "heat_capacity_weighted_anharmonic_linewidth_percent_of_frequency": 1.5, "cubic_forces_at_classical_thermal_displacements_percent_of_harmonic": 16, "four_phonon_percent_of_heat_carrying_phonons_scattering": 6, "tunnelling_percent_of_conductivity": 11}, "ground_state": {"method": "r²SCAN+rVV10", "program": "dft", "energy_above_hull_meV_per_atom": 3, "magnetic_order": "none"}, "notes_on_the_results": {"notes": ["The conductivity would be 6% higher without four-phonon scattering, and 1% lower in the relaxation-time approximation.", "Our own correction for the longest sound waves, which phono3py's mesh samples poorly, gives 10% of the conductivity.", "The grains' walls are taken to scatter every phonon. The conductivity in grains includes 0.24 W/(m K) of tunnelling, which was calculated again with the walls' scattering added to the modes' widths. The values by axis within one grain include tunnelling.", "Tunnelling isn't calculated again for the mean values without four-phonon scattering and with one isotope of each element, but is held at 0.24 W/(m K).", "By the fitted force constants, the lowest optical mode at Γ is 46 cm⁻¹, moving the atoms mostly along a, with 62% of its kinetic energy on La and 33% on Se (26% on Se2); and the lowest mode of the waves that double the cell, at q = (0, 0, 1/2), is 26 cm⁻¹, moving the atoms mostly along a, with 48% of its kinetic energy on Se (17% on Se2 and 16% on Se3), 33% on La and 19% on Y. Under 40 cm⁻¹ the fit can be off by tens of cm⁻¹, and can hide a weak instability. A mode can be low because its atoms are heavy, so these shares needn't show which atom is held most loosely.", "A separate calculation of its harmonic spectrum, by frozen waves, found no imaginary mode at its own wavevectors.", "The remaining notes are on the crystal's structure and ground state.", "At its size, the gap in r²SCAN+rVV10 is typically 20 to 40% too narrow, by our tests, and can be under half the real one."]}, "run_times": {"this_property": ["Drawing of randomly displaced supercells: 1 s on 4 vCPUs (AMD EPYC).", "r²SCAN+rVV10 single point, 74 runs: from 10 s (60 atoms, 4 k-points) to 1.8 min (100 atoms, 2×2×2 k-mesh) on 16 vCPUs, summing to 41 min.", "r²SCAN DFPT permittivity and Born charges with their ground state (20 atoms, 40 k-points, further k-points of its own for the field's response): 2.2 min on 16 vCPUs (Intel Xeon).", "phono3py and FourPhonon, phonon Boltzmann transport with three-phonon scattering and randomly sampled four-phonon processes, after a fit of force constants to given forces (20 atoms, 315 three-phonon q-points): 5.8 min on 16 vCPUs (AMD EPYC).", "Together these used 13 vCPU-hours."]}}